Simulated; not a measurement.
{"material": "Au(001) on YTaO₄(010) (M′-fergusonite structure)", "family": "metal films on oxides and halides", "design": {"metal": "Au(001)", "substrate": "YTaO4(010)"}, "interface": "Au(001) on YTaO₄(010) (M′-fergusonite structure)", "metal_structure": "fcc", "model": "A clean film on a clean face, at 0 K. It is strained to a common cell with at least six of its atoms to a layer, and never to a smaller one or a multiple of that, even where the two lattices match, so it usually meets the face at many different sites. The work of adhesion is the work to part them, or twice the metal's surface energy if that is less. The contact angle follows from it by the Young–Dupré equation.", "method": "r²SCAN+rVV10 with PAW at 450 eV, in the DFT code. The learned potential PET-MAD searched for the face's reconstruction and the film's placing, and DFT relaxed the lowest that it found, with the ceramic's lower half held and the film's outer layers rigid. There is no dipole correction. Each material's crystal and surface energy, and an insulator's band edges, were calculated once beforehand, and aren't among this design's timed runs.", "check_against_measurements": {"summary": "The work of adhesion was compared with published wetting, mostly read at second hand (Harding 1970, Ogino 1973, Li 1992, Gladkikh 2015, and others). Nearly all is of liquid drops, whose works were divided by 0.78, the median ratio of the liquids' measured tensions to the calculated surface energies. On 46 pairs, changes were 0.73 J/m² off, against 0.84 for predicting none, but changes of substrate alone were no better than predicting none, and Fe, Co and Ni on silica came out about 1 J/m² too low. So the least change is supported only for a change of metal. A single contact angle, fitted to all pairs, does better, at 0.60. Pairs that reacted in the laboratory were left out, though some are allowed here, such as Ti on MgO. The angle was not scored, and the height and the barrier are unchecked. Three pairs that were found later, on Y₂O₃ and BaTiO₃, were missed by 0.4 to 0.6 J/m², and leave those figures nearly as they are. Only 16 of the listed crystals were compared, so the rest are unchecked, as are films of Sb, Bi and compounds.", "properties": {"work of adhesion": {"bar": "missed, with an error in a change of 0.73 J/m² where at most 0.45 was allowed, and 73% of signs right where 80% were needed", "least_change_taken_as_resolved": "0.8 J/m²"}}, "failed": {"a work of adhesion's change between two substrates": "an error in a change of 0.68 J/m², against a bar of 0.45 and 0.60 for predicting no change"}}, "known_limit": "The work to part is the strained film's, while the metal's surface energy is the unstrained one. The contact angle, the cap on the work of adhesion and any interface energy therefore mix the two, and may be biased where the strain changes the film's area by over 5%, as it does in this cell. The size of that bias wasn't calculated.", "warnings": ["There is no Hubbard U, and no spin unless the metal is a magnet, so electrons that pass to the oxide's cations are poorly described."], "work_of_adhesion_J_per_m2": 0.57, "work_to_part_J_per_m2": 0.57, "work_to_part_before_sides_relax_J_per_m2": 0.62, "work_to_part_by_PET_MAD_J_per_m2": 0.23, "given_back_as_sides_relax_J_per_m2": {"film": 0.01, "ceramic": 0.04}, "contact_angle_degrees": 126, "metal_surface_energy_J_per_m2": 1.39, "ceramic_surface_energy_mean_of_both_faces_J_per_m2": 1.03, "first_layer_above_highest_ceramic_atom_angstrom": 2.36, "first_layer_to_nearest_ceramic_atom": {"Au–O": {"least_angstrom": 2.43, "mean_angstrom": 2.86, "film_atoms": 12, "film_atoms_near_the_least": 5, "near_means_within_angstrom": 0.35}, "Au–Y": {"least_angstrom": 3.26, "mean_angstrom": 3.8, "film_atoms": 12, "film_atoms_near_the_least": 4, "near_means_within_angstrom": 0.35}, "Au–Ta": {"least_angstrom": 3.69, "mean_angstrom": 4.11, "film_atoms": 12, "film_atoms_near_the_least": 5, "near_means_within_angstrom": 0.35}}, "in_the_top_angstrom_of_a_cell_of_the_bare_face": "2 O and 1 Y", "area_angstrom2": 107.3, "film_principal_strains": [0.0514, 0.0119], "angle_as_laid_between_film_shortest_in_plane_bond_and_face_shortest_repeat_degrees": 26.0, "k_mesh": [3, 3, 1], "electron_barrier_with_HSE06_edges_eV": 1.74, "ceramic_HSE06_gap_on_its_mesh_eV": 5.75, "barrier_range_over_the_middle_atoms_eV": 0.2, "barrier_definition": "The bulk's HSE06 conduction edge, lined up on the electrostatic potential at the slab's middle atoms, less the slab's r²SCAN+rVV10 Fermi level. The range is the span of those atoms' line-ups. That span is between single sites of a thin, relaxed slab, and isn't the mean's error. In 173 test designs the innermost atoms alone moved the mean by at most about 0.25 eV.", "bulk_HSE06_and_r2SCAN_edges_seconds_on_16_CPUs": 59, "crystals": ["YTaO₄ is indexed in P2/c, with a = 5.103 Å, b = 5.430 Å, c = 5.291 Å, β = 96.4°, as DFT relaxed it. It started from the Crystallography Open Database's entry 1535553, which PET-MAD relaxed first."], "structure_relaxed_by_PET_MAD": {"cell_angstrom": [[-10.582, 0.0, 0.0], [-4.148, -10.141, 0.0], [0.0, 0.0, 29.431]], "elements": ["O", "O", "O", "O", "O", "O", "O", "O", "Y", "Y", "Y", "Y", "Ta", "Ta", "Ta", "Ta", "O", "O", "O", "O", "O", "O", "O", "O", "O", "O", "O", "O", "O", "O", "O", "O", "Ta", "Ta", "Ta", "Ta", "Y", "Y", "Y", "Y", "O", "O", "O", "O", "O", "O", "O", "O", "O", "O", "O", "O", "O", "O", "O", "O", "Y", "Y", "Y", "Y", "Ta", "Ta", "Ta", "Ta", "O", "O", "O", "O", "O", "O", "O", "O", "O", "O", "O", "O", "O", "O", "O", "O", "Ta", "Ta", "Ta", "Ta", "Y", "Y", "Y", "Y", "O", "O", "O", "O", "O", "O", "O", "O", "Au", "Au", "Au", "Au", "Au", "Au", "Au", "Au", "Au", "Au", "Au", "Au", "Au", "Au", "Au", "Au", "Au", "Au", "Au", "Au", "Au", "Au", "Au", "Au", "Au", "Au", "Au", "Au", "Au", "Au", "Au", "Au", "Au", "Au", "Au", "Au", "Au", "Au", "Au", "Au", "Au", "Au", "Au", "Au", "Au", "Au", "Au", "Au"], "positions_angstrom": [[-7.297, -3.627, 5.5], [-2.006, -3.627, 5.5], [-6.726, -8.698, 5.5], [-12.017, -8.698, 5.5], [-5.359, -1.444, 5.5], [-10.65, -1.444, 5.5], [-4.788, -6.514, 5.5], [-10.079, -6.514, 5.5], [-8.688, -5.071, 6.436], [-3.397, -5.071, 6.436], [-3.968, -0.0, 6.436], [-9.26, -0.0, 6.436], [-6.328, -2.536, 6.614], [-1.037, -2.536, 6.614], [-5.757, -7.606, 6.614], [-11.048, -7.606, 6.614], [-4.936, -3.753, 7.355], [-10.227, -3.753, 7.355], [-4.365, -8.824, 7.355], [-9.656, -8.824, 7.355], [-7.72, -1.318, 7.354], [-2.429, -1.318, 7.354], [-7.149, -6.388, 7.354], [-12.44, -6.388, 7.354], [-10.383, -1.368, 8.155], [-5.092, -1.368, 8.155], [-9.812, -6.439, 8.155], [-4.52, -6.439, 8.155], [-7.564, -3.702, 8.156], [-2.273, -3.702, 8.156], [-6.993, -8.773, 8.156], [-12.284, -8.773, 8.156], [-8.974, -2.535, 8.85], [-3.683, -2.535, 8.85], [-8.402, -7.606, 8.85], [-3.111, -7.606, 8.85], [-6.042, -5.071, 9.198], [-11.334, -5.071, 9.198], [-1.323, -0.0, 9.198], [-6.614, -0.0, 9.198], [-8.311, -1.277, 10.042], [-3.02, -1.277, 10.042], [-7.74, -6.348, 10.042], [-13.031, -6.348, 10.042], [-9.636, -3.794, 10.042], [-4.345, -3.794, 10.042], [-9.065, -8.864, 10.042], [-3.774, -8.864, 10.042], [-7.004, -3.804, 11.011], [-1.708, -3.803, 10.997], [-6.428, -8.866, 10.998], [-11.723, -8.87, 10.99], [-5.657, -1.277, 11.001], [-10.947, -1.274, 10.986], [-5.081, -6.338, 11.005], [-10.379, -6.342, 10.998], [-8.69, -5.078, 11.786], [-3.396, -5.066, 11.786], [-3.969, 0.0, 11.779], [-9.26, -0.003, 11.778], [-6.326, -2.537, 12.174], [-11.617, -2.533, 12.159], [-5.759, -7.603, 12.169], [-11.05, -7.611, 12.162], [-4.907, -3.693, 12.882], [-10.193, -3.692, 12.874], [-4.332, -8.755, 12.88], [-9.63, -8.763, 12.862], [-7.751, -1.388, 12.886], [-2.456, -1.38, 12.864], [-7.176, -6.448, 12.876], [-12.474, -6.452, 12.882], [-10.378, -1.309, 13.654], [-5.084, -1.31, 13.683], [-9.801, -6.379, 13.68], [-4.506, -6.38, 13.71], [-7.577, -3.763, 13.72], [-2.282, -3.762, 13.684], [-7.002, -8.832, 13.678], [-12.29, -8.835, 13.666], [-8.994, -2.543, 14.356], [-3.681, -2.533, 14.362], [-8.402, -7.608, 14.361], [-13.68, -7.605, 14.357], [-6.038, -5.071, 14.675], [-11.337, -5.077, 14.641], [-1.323, -0.0, 14.616], [-6.616, -0.005, 14.634], [-8.1, -1.414, 15.532], [-2.738, -1.437, 15.516], [-7.465, -6.535, 15.528], [-12.707, -6.569, 15.544], [-9.978, -3.578, 15.535], [-4.605, -3.611, 15.537], [-9.341, -8.704, 15.513], [-4.008, -8.728, 15.528], [-14.295, -8.928, 17.907], [-11.766, -7.275, 17.895], [-9.402, -5.57, 17.949], [-15.221, -13.159, 17.903], [-12.693, -11.494, 17.913], [-10.272, -9.808, 17.933], [-7.681, -8.128, 17.965], [-15.887, -6.315, 17.934], [-13.456, -4.694, 17.942], [-11.109, -14.078, 17.933], [-8.753, -12.283, 17.956], [-16.71, -10.6, 17.914], [-16.29, -8.516, 19.89], [-13.854, -6.833, 19.86], [-11.431, -5.135, 19.876], [-17.19, -12.72, 19.861], [-14.701, -11.057, 19.86], [-12.298, -9.349, 19.864], [-9.81, -7.686, 19.871], [-7.367, -5.996, 19.9], [-4.9, -4.272, 19.903], [-13.144, -13.576, 19.869], [-10.706, -11.894, 19.904], [-8.2, -10.211, 19.872], [-14.305, -8.936, 21.881], [-11.85, -7.246, 21.881], [-9.395, -5.556, 21.881], [-15.152, -13.162, 21.881], [-12.697, -11.472, 21.881], [-10.242, -9.781, 21.881], [-7.786, -8.091, 21.881], [-15.914, -6.401, 21.881], [-13.459, -4.711, 21.881], [-11.088, -14.007, 21.881], [-8.633, -12.317, 21.881], [-16.76, -10.626, 21.881], [-16.337, -8.514, 23.931], [-13.882, -6.824, 23.931], [-11.427, -5.133, 23.931], [-17.184, -12.739, 23.931], [-14.729, -11.049, 23.931], [-12.274, -9.359, 23.931], [-9.818, -7.669, 23.931], [-7.363, -5.978, 23.931], [-4.908, -4.288, 23.931], [-13.12, -13.584, 23.931], [-10.665, -11.894, 23.931], [-8.21, -10.204, 23.931]]}, "structure_relaxed_by_DFT": {"cell_angstrom": [[-10.582, 0.0, 0.0], [-4.148, -10.141, 0.0], [0.0, 0.0, 29.431]], "elements": ["O", "O", "O", "O", "O", "O", "O", "O", "Y", "Y", "Y", "Y", "Ta", "Ta", "Ta", "Ta", "O", "O", "O", "O", "O", "O", "O", "O", "O", "O", "O", "O", "O", "O", "O", "O", "Ta", "Ta", "Ta", "Ta", "Y", "Y", "Y", "Y", "O", "O", "O", "O", "O", "O", "O", "O", "O", "O", "O", "O", "O", "O", "O", "O", "Y", "Y", "Y", "Y", "Ta", "Ta", "Ta", "Ta", "O", "O", "O", "O", "O", "O", "O", "O", "O", "O", "O", "O", "O", "O", "O", "O", "Ta", "Ta", "Ta", "Ta", "Y", "Y", "Y", "Y", "O", "O", "O", "O", "O", "O", "O", "O", "Au", "Au", "Au", "Au", "Au", "Au", "Au", "Au", "Au", "Au", "Au", "Au", "Au", "Au", "Au", "Au", "Au", "Au", "Au", "Au", "Au", "Au", "Au", "Au", "Au", "Au", "Au", "Au", "Au", "Au", "Au", "Au", "Au", "Au", "Au", "Au", "Au", "Au", "Au", "Au", "Au", "Au", "Au", "Au", "Au", "Au", "Au", "Au"], "positions_angstrom": [[-7.297, -3.627, 5.5], [-2.006, -3.627, 5.5], [-6.726, -8.698, 5.5], [-12.017, -8.698, 5.5], [-5.359, -1.444, 5.5], [-10.65, -1.444, 5.5], [-4.788, -6.514, 5.5], [-10.079, -6.514, 5.5], [-8.688, -5.071, 6.436], [-3.397, -5.071, 6.436], [-3.968, -0.0, 6.436], [-9.26, -0.0, 6.436], [-6.328, -2.536, 6.614], [-1.037, -2.536, 6.614], [-5.757, -7.606, 6.614], [-11.048, -7.606, 6.614], [-4.936, -3.753, 7.355], [-10.227, -3.753, 7.355], [-4.365, -8.824, 7.355], [-9.656, -8.824, 7.355], [-7.72, -1.318, 7.354], [-2.429, -1.318, 7.354], [-7.149, -6.388, 7.354], [-12.44, -6.388, 7.354], [-10.383, -1.368, 8.155], [-5.092, -1.368, 8.155], [-9.812, -6.439, 8.155], [-4.52, -6.439, 8.155], [-7.564, -3.702, 8.156], [-2.273, -3.702, 8.156], [-6.993, -8.773, 8.156], [-12.284, -8.773, 8.156], [-8.974, -2.535, 8.85], [-3.683, -2.535, 8.85], [-8.402, -7.606, 8.85], [-3.111, -7.606, 8.85], [-6.042, -5.071, 9.198], [-11.334, -5.071, 9.198], [-1.323, -0.0, 9.198], [-6.614, -0.0, 9.198], [-8.311, -1.277, 10.042], [-3.02, -1.277, 10.042], [-7.74, -6.348, 10.042], [-13.031, -6.348, 10.042], [-9.636, -3.794, 10.042], [-4.345, -3.794, 10.042], [-9.065, -8.864, 10.042], [-3.774, -8.864, 10.042], [-7.001, -3.799, 10.99], [-1.71, -3.798, 10.978], [-6.429, -8.861, 10.98], [-11.724, -8.867, 10.973], [-5.655, -1.277, 10.983], [-10.943, -1.273, 10.97], [-5.081, -6.338, 10.986], [-10.377, -6.342, 10.977], [-8.687, -5.075, 11.797], [-3.399, -5.062, 11.799], [-3.969, 0.003, 11.794], [-9.259, 0.001, 11.795], [-6.324, -2.536, 12.173], [-11.616, -2.532, 12.159], [-5.761, -7.599, 12.169], [-11.051, -7.606, 12.161], [-4.888, -3.681, 12.853], [-10.18, -3.687, 12.842], [-4.32, -8.747, 12.847], [-9.619, -8.756, 12.831], [-7.762, -1.387, 12.85], [-2.465, -1.377, 12.832], [-7.195, -6.452, 12.843], [-12.488, -6.448, 12.848], [-10.394, -1.314, 13.642], [-5.099, -1.308, 13.663], [-9.829, -6.383, 13.655], [-4.532, -6.378, 13.689], [-7.552, -3.754, 13.692], [-2.257, -3.749, 13.66], [-6.982, -8.822, 13.657], [-12.272, -8.82, 13.652], [-8.986, -2.541, 14.339], [-3.674, -2.524, 14.344], [-8.407, -7.601, 14.339], [-13.684, -7.594, 14.339], [-6.039, -5.062, 14.721], [-11.336, -5.069, 14.65], [-1.32, 0.008, 14.634], [-6.614, 0.001, 14.653], [-8.096, -1.413, 15.498], [-2.736, -1.429, 15.486], [-7.496, -6.514, 15.5], [-12.729, -6.539, 15.512], [-9.952, -3.592, 15.502], [-4.586, -3.602, 15.515], [-9.333, -8.7, 15.484], [-4.006, -8.716, 15.494], [-14.28, -8.941, 17.895], [-11.735, -7.302, 17.86], [-9.4, -5.61, 17.881], [-15.251, -13.159, 17.861], [-12.726, -11.494, 17.901], [-10.291, -9.848, 17.87], [-7.652, -8.128, 17.917], [-15.881, -6.304, 17.86], [-13.461, -4.668, 17.877], [-11.118, -14.094, 17.861], [-8.789, -12.282, 17.902], [-16.698, -10.564, 17.862], [-16.287, -8.496, 19.821], [-13.852, -6.818, 19.76], [-11.434, -5.144, 19.783], [-17.216, -12.706, 19.77], [-14.722, -11.076, 19.794], [-12.285, -9.347, 19.797], [-9.786, -7.709, 19.787], [-7.372, -5.992, 19.814], [-4.896, -4.279, 19.816], [-13.149, -13.604, 19.77], [-10.715, -11.918, 19.832], [-8.204, -10.216, 19.782], [-14.306, -8.94, 21.729], [-11.851, -7.25, 21.729], [-9.396, -5.56, 21.729], [-15.153, -13.166, 21.729], [-12.698, -11.476, 21.729], [-10.243, -9.785, 21.729], [-7.788, -8.095, 21.729], [-15.915, -6.405, 21.729], [-13.46, -4.715, 21.729], [-11.089, -14.011, 21.729], [-8.634, -12.321, 21.729], [-16.762, -10.63, 21.729], [-16.338, -8.518, 23.779], [-13.883, -6.828, 23.779], [-11.428, -5.137, 23.779], [-17.185, -12.743, 23.779], [-14.73, -11.053, 23.779], [-12.275, -9.363, 23.779], [-9.82, -7.673, 23.779], [-7.364, -5.982, 23.779], [-4.909, -4.292, 23.779], [-13.121, -13.588, 23.779], [-10.666, -11.898, 23.779], [-8.211, -10.208, 23.779]]}, "run_times": ["search of a film's placings with PET-MAD (144 atoms): 83 s on 16 vCPUs (AMD EPYC).", "r²SCAN+rVV10 relaxation of a slab, 5 runs (48 to 144 atoms): 91 to 1,420 s each on 16 vCPUs (AMD EPYC, Intel Xeon).", "r²SCAN+rVV10 levels of a slab (144 atoms): 208 s on 16 vCPUs (Intel Xeon)."]}